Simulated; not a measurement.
{"material": "amorphous SiO₂/largely crystalline HfO₂ with an oxide layer of 75% W and 25% Na", "family": "dipole layers between amorphous silica and largely crystalline hafnia", "design": {"dopant": "W", "codopant": "Na", "share": 25}, "added_cations_1e14_per_cm2": {"Na": 1.81, "W": 5.44}, "method": "Learned potentials made this structure. NEP89 quenched the two films, and PET-MAD relaxed them, and then, with every mass set to 25 u, melted the middle of the stack at 5000 K, held it at 3200 K for 4.5 ps, cooled it to 1400 K in 9 ps and then to 100 K, and relaxed it. r²SCAN at 500 eV (PAW, Γ point, dipole correction) then relaxed it for up to 12 steps, towards 0.12 eV/Å. Atoms tagged 0 stayed where the potentials put them, and those tagged 2 moved as one body. The undoped stacks' and crystalline oxides' values were calculated beforehand in the DFT code, with the same PAW files. A threshold shift is the vacuum step of a blank, which is the same stack with a layer of HfO₂, less this stack's.", "check_against_measurements": "This method missed its check: for six elements, differences between mean shifts were 0.32 V off, where 0.25 was allowed and predicting no change gives 0.44. That supports a large change's direction, and not its size. The other quantities are unchecked. No measured shift was compared for Na. No measured shift was compared for W.", "limits": "There is no silicon channel, gate metal or fixed charge, and the layer was put at the interface by hand. The potentials have no explicit long-range electrostatics. PET-MAD's energies favour large dipoles more than r²SCAN's do, so it probably exaggerates differences between layers. The slab's free faces can set its gap. The melt's height is fixed by an assumed volume for each oxide, which the added thickness mostly repeats.", "note": "This is one small glass. Its step scatters from glass to glass by 0.6 to 1.2 V, depending on the layer, so only the mean of many is a prediction. A state's shares are as the DFT code divides it among the atoms, and another division would give other shares.", "zero_of_the_shifts": "The blank only adds HfO₂ to HfO₂, which should shift nothing, yet its vacuum step lies 0.26 ± 0.05 V from that of the stack with no layer, for an unknown cause. So the zero of these shifts is unsure by about that much, and those from the blank were mostly more negative than the measured ones.", "threshold_shift_of_all_cells_V": {"mean": -0.614, "standard_error": 0.08, "cells": 126, "mean_from_the_stack_with_no_layer": -0.355}, "r2SCAN": {"vacuum_step_hafnia_less_silica_eV": -0.923, "slab_gap_eV": 3.62, "highest_filled_state_shares": {"Si": 0.0, "O": 0.94, "Hf": 0.06, "W": 0.0, "Na": 0.0}, "lowest_empty_state_shares": {"Si": 0.01, "O": 0.41, "Hf": 0.03, "W": 0.55, "Na": 0.0}, "threshold_shift_V": -0.855, "largest_force_left_eV_per_angstrom": 2.078, "dopants": {"Na": {"effective_coordination_number": 4.53, "oxygen_bond_angstrom": 2.371, "share_of_its_oxygens_on_Si": 0.2, "share_of_its_oxygens_on_Hf": 0.4}, "W": {"effective_coordination_number": 4.12, "oxygen_bond_angstrom": 1.807, "share_of_its_oxygens_on_Si": 0.25, "share_of_its_oxygens_on_Hf": 0.33}}, "Si_O_Si_bridges": 45, "oxygens_on_one_Si": 6, "O_O_bonds": 0}, "structure_from_the_learned_potentials": {"cell_angstrom": [10.5, 10.5, 30.0], "elements": "Si O O Si O O O O O O O O O O Si O O O O Si O Si O Si O O O Si O O Si O Si Si O O O O O Si O O Si Si Si Si Si O O O O O O Si Si O O O Si Si Si Si O O O O O O Si Si O O O O O Hf O O Hf Hf O O O Hf Hf O Hf O Hf O O Hf O O O O O O O O O O Hf Hf O Hf O Hf Hf Hf O O Hf O O O O O O O O Hf O O O O O O Hf O O Hf O Hf Hf O Hf O Hf Hf Hf O O O O O O O O O O W O O W O W W O O O O W O Na W Na O O O O", "tags": "011000001100101101111111010100100110011011101011111001101100001100000110122221121212221222111222221221211121111121112211121121211222111122212122111111111111111111111111111", "positions_angstrom": [[5.218, 5.362, 7.91], [1.311, 6.239, 11.528], [7.955, 3.799, 9.303], [4.324, 3.213, 6.022], [1.137, 1.319, 5.837], [6.629, 0.207, 6.04], [0.399, 10.289, 7.992], [4.559, 6.758, 7.352], [2.225, 2.909, 10.282], [1.914, 1.112, 12.259], [2.836, 3.386, 5.38], [2.194, 7.564, 6.567], [0.868, 7.962, 9.683], [7.838, 1.337, 8.157], [1.467, 3.644, 9.098], [9.692, 5.839, 9.971], [4.456, 1.588, 6.15], [9.31, 9.492, 9.895], [5.458, 5.392, 9.498], [6.59, 10.412, 12.97], [3.793, 5.233, 11.495], [4.261, 9.945, 9.333], [3.345, 0.522, 10.093], [5.732, 2.518, 11.661], [0.028, 6.51, 5.419], [3.492, 0.149, 16.082], [10.154, 7.907, 7.572], [0.758, 6.38, 10.024], [5.563, 3.87, 5.146], [4.366, 4.037, 7.444], [1.093, 5.901, 14.541], [4.326, 9.26, 6.199], [7.028, 4.199, 5.847], [9.324, 4.605, 8.949], [7.108, 8.413, 17.183], [3.38, 8.829, 8.564], [7.637, 2.713, 6.056], [5.083, 9.03, 10.385], [4.165, 2.36, 11.817], [1.472, 2.885, 6.116], [5.847, 6.862, 11.675], [5.33, 9.398, 12.863], [4.934, 8.244, 11.796], [0.607, 7.782, 6.249], [2.757, 6.221, 12.242], [0.201, 0.11, 6.37], [8.971, 10.492, 11.146], [6.158, 4.127, 11.795], [8.353, 5.606, 16.759], [2.412, 5.542, 13.681], [3.451, 7.698, 12.214], [1.792, 2.91, 7.708], [9.182, 0.542, 6.059], [5.35, 5.41, 11.112], [7.706, 2.182, 9.512], [9.522, 5.233, 7.469], [6.224, 2.082, 10.174], [10.375, 3.42, 9.253], [10.381, 8.952, 8.805], [7.81, 1.194, 6.555], [5.103, 0.162, 6.592], [3.623, 8.076, 7.138], [1.635, 5.298, 9.119], [8.707, 1.497, 10.58], [5.194, 0.178, 8.199], [0.514, 9.245, 5.535], [6.644, 5.122, 7.142], [0.252, 3.848, 5.643], [9.777, 5.136, 5.881], [2.862, 1.683, 11.131], [10.205, 5.051, 14.381], [8.309, 4.967, 5.16], [9.992, 3.218, 16.849], [5.493, 8.545, 23.03], [5.494, 5.826, 22.845], [1.996, 7.08, 24.427], [1.996, 5.826, 22.845], [1.809, 4.793, 19.144], [9.064, 5.889, 20.761], [5.491, 1.825, 24.419], [7.27, 9.864, 21.131], [3.741, 0.532, 24.783], [3.794, 10.243, 21.218], [7.242, 9.662, 23.316], [0.244, 4.417, 23.333], [1.99, 3.3, 23.037], [3.779, 8.818, 19.646], [7.24, 2.972, 24.853], [8.99, 1.825, 24.421], [8.993, 3.303, 23.04], [10.002, 1.648, 19.0], [3.709, 3.716, 19.056], [8.528, 10.189, 18.806], [7.242, 8.226, 24.849], [1.986, 0.576, 22.832], [8.997, 5.831, 22.852], [8.99, 0.578, 22.832], [1.995, 8.547, 23.029], [0.147, 7.042, 20.482], [0.241, 2.971, 24.854], [5.491, 0.574, 22.831], [7.483, 1.903, 20.702], [3.743, 4.415, 23.326], [1.822, 0.617, 20.727], [0.342, 4.659, 21.284], [5.504, 6.053, 20.641], [3.745, 8.228, 24.848], [1.909, 6.174, 20.693], [9.239, 1.163, 17.22], [0.42, 3.316, 19.742], [5.363, 7.502, 19.151], [3.819, 4.762, 20.952], [5.494, 7.078, 24.428], [9.008, 7.781, 14.805], [3.642, 7.367, 21.072], [5.164, 2.384, 19.679], [7.24, 0.53, 24.788], [3.746, 5.783, 24.8], [1.067, 8.192, 16.777], [5.463, 10.036, 19.227], [1.816, 2.149, 14.679], [3.744, 9.663, 23.312], [7.146, 4.732, 21.204], [2.481, 7.298, 18.856], [7.244, 5.783, 24.806], [9.231, 9.756, 16.186], [8.994, 8.549, 23.038], [0.177, 1.969, 21.233], [9.154, 0.612, 20.633], [5.494, 3.299, 23.034], [0.251, 5.784, 24.809], [1.99, 1.825, 24.42], [7.568, 7.16, 20.314], [5.701, 0.809, 20.761], [7.1, 8.807, 19.239], [9.05, 4.337, 19.423], [0.245, 9.665, 23.314], [0.238, 0.53, 24.789], [8.996, 7.082, 24.434], [7.171, 3.37, 19.341], [7.243, 4.417, 23.331], [0.202, 9.895, 21.184], [3.741, 2.972, 24.849], [0.248, 8.228, 24.848], [7.842, 3.664, 14.856], [3.699, 7.579, 16.299], [9.727, 1.478, 14.866], [2.27, 9.985, 19.192], [7.642, 2.307, 17.733], [7.109, 10.14, 14.507], [0.823, 7.453, 14.222], [7.485, 8.56, 15.428], [1.409, 5.658, 16.121], [3.791, 5.211, 17.467], [2.664, 6.563, 17.193], [1.039, 10.081, 14.582], [9.11, 4.369, 15.789], [2.355, 1.413, 16.278], [3.131, 2.655, 17.331], [10.022, 0.114, 12.355], [7.623, 9.899, 11.835], [5.696, 4.774, 19.032], [0.174, 8.804, 15.409], [6.376, 7.413, 14.802], [8.543, 4.227, 12.626], [0.373, 1.452, 13.472], [5.928, 6.22, 17.094], [6.397, 1.522, 12.772], [0.864, 0.788, 17.029], [10.352, 2.879, 12.662], [2.334, 2.389, 19.888]]}, "structure_after_r2SCAN": {"cell_angstrom": [10.5, 10.5, 30.0], "elements": "Si O O Si O O O O O O O O O O Si O O O O Si O Si O Si O O O Si O O Si O Si Si O O O O O Si O O Si Si Si Si Si O O O O O O Si Si O O O Si Si Si Si O O O O O O Si Si O O O O O Hf O O Hf Hf O O O Hf Hf O Hf O Hf O O Hf O O O O O O O O O O Hf Hf O Hf O Hf Hf Hf O O Hf O O O O O O O O Hf O O O O O O Hf O O Hf O Hf Hf O Hf O Hf Hf Hf O O O O O O O O O O W O O W O W W O O O O W O Na W Na O O O O", "tags": "011000001100101101111111010100100110011011101011111001101100001100000110122221121212221222111222221221211121111121112211121121211222111122212122111111111111111111111111111", "positions_angstrom": [[5.218, 5.362, 7.91], [1.384, 6.279, 11.515], [8.018, 3.819, 9.272], [4.324, 3.213, 6.022], [1.137, 1.319, 5.837], [6.629, 0.207, 6.04], [0.399, 10.289, 7.992], [4.559, 6.758, 7.352], [2.377, 3.016, 10.204], [1.974, 1.205, 12.13], [2.836, 3.386, 5.38], [2.194, 7.564, 6.567], [0.903, 7.995, 9.664], [7.838, 1.337, 8.157], [1.53, 3.712, 9.07], [9.752, 5.884, 9.966], [4.456, 1.588, 6.15], [9.346, 9.504, 9.914], [5.496, 5.431, 9.489], [6.667, 10.498, 12.958], [3.838, 5.294, 11.468], [4.266, 9.949, 9.331], [3.371, 0.576, 10.03], [5.808, 2.598, 11.645], [0.028, 6.51, 5.419], [3.908, 0.652, 15.728], [10.154, 7.907, 7.572], [0.82, 6.418, 10.02], [5.563, 3.87, 5.146], [4.366, 4.037, 7.444], [1.282, 5.919, 14.644], [4.326, 9.26, 6.199], [7.028, 4.199, 5.847], [9.382, 4.638, 8.964], [7.566, 8.702, 17.124], [3.38, 8.829, 8.564], [7.637, 2.713, 6.056], [5.053, 9.077, 10.437], [4.244, 2.407, 11.78], [1.472, 2.885, 6.116], [5.905, 6.92, 11.679], [5.429, 9.451, 12.908], [4.983, 8.293, 11.857], [0.607, 7.782, 6.249], [2.809, 6.243, 12.277], [0.201, 0.11, 6.37], [9.022, 10.552, 11.13], [6.217, 4.206, 11.777], [8.548, 5.737, 16.774], [2.505, 5.488, 13.679], [3.516, 7.72, 12.294], [1.792, 2.91, 7.708], [9.182, 0.542, 6.059], [5.392, 5.477, 11.104], [7.753, 2.214, 9.494], [9.522, 5.233, 7.469], [6.28, 2.143, 10.162], [10.452, 3.478, 9.288], [10.381, 8.952, 8.805], [7.81, 1.194, 6.555], [5.103, 0.162, 6.592], [3.623, 8.076, 7.138], [1.683, 5.363, 9.07], [8.782, 1.542, 10.534], [5.194, 0.178, 8.199], [0.514, 9.245, 5.535], [6.644, 5.122, 7.142], [0.252, 3.848, 5.643], [9.777, 5.136, 5.881], [2.965, 1.772, 11.042], [10.396, 5.084, 14.638], [8.309, 4.967, 5.16], [10.483, 3.349, 16.746], [6.077, 9.014, 22.866], [6.078, 6.295, 22.682], [2.58, 7.549, 24.264], [2.58, 6.296, 22.682], [2.362, 5.246, 18.937], [9.664, 6.324, 20.604], [6.075, 2.294, 24.255], [7.834, 10.319, 20.978], [4.325, 1.001, 24.62], [4.362, 10.699, 21.054], [7.826, 10.131, 23.152], [0.828, 4.886, 23.17], [2.574, 3.769, 22.873], [4.327, 9.244, 19.506], [7.824, 3.441, 24.69], [9.574, 2.294, 24.258], [9.577, 3.772, 22.877], [10.68, 1.919, 18.867], [4.247, 4.117, 18.874], [9.034, 10.604, 18.645], [7.826, 8.695, 24.686], [2.57, 1.045, 22.669], [9.581, 6.3, 22.688], [9.574, 1.047, 22.669], [2.579, 9.016, 22.866], [0.722, 7.486, 20.312], [0.825, 3.44, 24.691], [6.075, 1.043, 22.668], [8.053, 2.339, 20.46], [4.327, 4.884, 23.162], [2.38, 1.074, 20.555], [0.945, 5.093, 21.096], [6.059, 6.472, 20.496], [4.329, 8.697, 24.685], [2.479, 6.608, 20.529], [9.838, 1.374, 17.114], [0.966, 3.735, 19.511], [5.921, 7.924, 19.062], [4.363, 5.198, 20.774], [6.078, 7.547, 24.265], [9.309, 8.023, 14.649], [4.185, 7.816, 20.944], [5.737, 2.799, 19.466], [7.824, 0.999, 24.625], [4.33, 6.252, 24.637], [1.401, 8.421, 16.688], [6.02, 10.456, 19.074], [2.017, 2.404, 14.461], [4.328, 10.132, 23.148], [7.715, 5.147, 21.024], [3.052, 7.72, 18.697], [7.828, 6.252, 24.642], [9.612, 9.954, 16.06], [9.578, 9.018, 22.874], [0.711, 2.434, 21.082], [9.727, 1.044, 20.5], [6.078, 3.768, 22.871], [0.835, 6.253, 24.645], [2.574, 2.294, 24.257], [8.159, 7.579, 20.191], [6.261, 1.238, 20.581], [7.638, 9.203, 19.122], [9.626, 4.738, 19.293], [0.829, 10.134, 23.15], [0.822, 0.999, 24.626], [9.58, 7.551, 24.27], [7.723, 3.854, 19.176], [7.827, 4.886, 23.167], [0.777, 10.342, 21.024], [4.325, 3.441, 24.686], [0.832, 8.697, 24.684], [7.999, 3.835, 14.717], [3.947, 7.811, 16.012], [9.983, 1.678, 14.816], [2.864, 10.459, 19.019], [8.321, 2.856, 17.493], [7.334, 10.345, 14.442], [1.089, 7.466, 14.218], [7.826, 8.806, 15.348], [1.773, 5.839, 16.195], [4.306, 5.569, 17.292], [3.07, 6.849, 17.086], [1.305, 10.197, 14.354], [9.187, 4.318, 15.935], [2.721, 1.827, 16.063], [3.498, 3.042, 17.17], [10.063, 0.236, 12.34], [7.658, 9.978, 11.792], [6.234, 5.202, 18.887], [0.505, 8.943, 15.272], [6.704, 7.614, 14.812], [8.747, 4.524, 12.716], [0.508, 1.602, 13.338], [6.383, 6.523, 16.962], [6.451, 1.596, 12.748], [1.349, 0.956, 16.804], [10.453, 3.008, 12.536], [2.897, 2.853, 19.763]]}, "run_times": ["melt and quench of 2 cells with the learned potential PET-MAD, 64 runs (171 atoms): 2,325 to 6,696 s each on 4 vCPUs (AMD EPYC, Intel Xeon).", "r²SCAN relaxation, 127 runs (171 atoms): 141 to 1,203 s each on 16 vCPUs (AMD EPYC, Intel Xeon).", "HSE06 single point, 4 runs (171 atoms): 728 to 1,085 s each on 16 vCPUs (AMD EPYC, Intel Xeon)."]}